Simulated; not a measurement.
{"formula": "SrCaMg2In4", "space_group": "R-3m", "property": "plasma frequency and Fermi velocity", "method": {"name": "r²SCAN", "program": "The DFT code and BoltzTraP2 26.3.1", "known_error": "In our tests on 28 metals, its plasma frequencies missed the measured ones by 13% in the median and were mostly too high, most of all in the magnets Fe and FeSn, at 1.7 and 2.6 times the measured."}, "notes": ["BoltzTraP2 interpolated the bands from 256 irreducible k-points. The sums over the Fermi surface are at 300 K, without spin–orbit coupling. The plasma frequency is Drude's, unscreened. All electrons are taken to have one mean free path λ, which isn't calculated. Correlations that make electrons heavier are left out."], "caution": "The crystal's structure or ground state is in some doubt; see the notes after the results.", "values": {"plasma_frequency_eV": 3.88, "rms_fermi_velocity_1e5_m_per_s": 7.0, "resistivity_times_mean_free_path_1e-16_ohm_m2": 24.5, "lowest_plasma_frequency_eV": 3.72, "highest_plasma_frequency_eV": 3.96, "resistivity_times_mean_free_path_along_best_axis_1e-16_ohm_m2": 24.4, "resistivity_times_mean_free_path_along_worst_axis_1e-16_ohm_m2": 24.8}, "structure": {"cell": {"a": 4.917, "c": 32.425}, "sites": [["Sr", "3a", 0, 0, 0], ["Ca", "3b", 0, 0, 0.5], ["Mg", "6c", 0, 0, 0.2394], ["In", "6c", 0, 0, 0.1169], ["In", "6c", 0, 0, 0.3962]], "relaxed_in": "r²SCAN", "starting_structure": "a calculated one from the Alexandria database"}, "ground_state": {"method": "r²SCAN", "program": "dft", "energy_above_hull_meV_per_atom": 87, "magnetic_order": "none"}, "notes_on_the_results": {"notes": ["The plasma frequency is 3.96 eV in the ab plane and 3.72 along c, with a root mean square of 3.88. On their own k-mesh, these sums have 0.33 states per eV and atom at the Fermi level.", "The resistivity times λ is 24.4 × 10⁻¹⁶ Ω m² in the ab plane and 24.8 along c, with a harmonic mean of 24.5.", "The remaining notes are on the crystal's structure and ground state.", "The crystal's relaxation moved far from the starting structure."]}, "run_times": {"this_property": ["r²SCAN single point with band energies (8 atoms, 256 k-points, bands at 48 k-points): 17 s on 4 vCPUs (AMD EPYC).", "r²SCAN single point with band energies, 4 runs (8 atoms, 256 k-points): from 9 s (bands at 104 k-points) to 18 s (bands at 320 k-points) on 16 vCPUs (AMD EPYC), summing to 49 s.", "BoltzTraP2, band interpolation and Boltzmann transport, 3 runs (8 atoms): from 6 s (8 bands, 48 irreducible k-points) to 10 s (8 bands, 104 irreducible k-points) on 4 vCPUs, summing to 23 s.", "Together these used 16 vCPU-minutes."]}}